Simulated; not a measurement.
{"formula": "NaTl2VBr6", "space_group": "R-3", "property": "effective masses", "method": {"name": "r²SCAN+U+rVV10 without spin–orbit coupling or phonons, as the bare bands' conductivity masses, averaged over each edge's carriers at 300 K", "program": "The DFT code and BoltzTraP2 26.3.1"}, "notes": ["A carrier's mass is the harmonic mean over directions.", "The distance to the next band is the least at one k-point, among the states within 0.1 eV of the edge.", "A density-of-states mass is that of one band with both spins which would hold as many carriers.", "Spin–orbit coupling on its heavy atoms can change the masses markedly.", "The moments are held in their order, which a real crystal may have lost at 300 K. Another order, even of nearly the same energy, can halve or double a heavy mass.", "These masses can depend strongly on the U, and with the same U two codes differed by a quarter in one of our tests. Real carriers in such a crystal may hop as small polarons, which are left out.", "Coordinates of k are in the reciprocal axes of the conventional cell.", "The remaining notes are on the crystal's structure and ground state.", "In our tests on five chlorides and bromides, the gap in r²SCAN with a U was up to 1.5 eV too narrow.", "r²SCAN+U+rVV10 can choose the wrong magnetic order, or give one to a crystal that really has none."], "caution": "Some of these results are doubtful; see the notes after them.", "structure": {"cell": {"a": 7.659, "c": 17.471}, "sites": [["Na", "3a", 0, 0, 0], ["Tl", "6c", 0, 0, 0.2549], ["V", "3b", 0, 0, 0.5], ["Br", "18f", 0.0283, 0.4441, 0.2494]], "relaxed_in": "r²SCAN+U+rVV10 (U = 1 eV on V)", "starting_structure": "a calculated one from the Alexandria database"}, "values": {"electron_mass_mₑ": 3.9, "electron_masses_by_direction_mₑ": {"in the ab plane": 5.2, "along c": 2.5}, "electron_density_of_states_mass_mₑ": 2.1, "effective_density_of_conduction_states_at_300_K_per_cm3": 7.9e+19, "conduction_bottom_at": "Γ", "distance_to_the_next_conduction_band_of_its_spin_eV": 1.42, "distance_to_the_conduction_bottom_of_the_other_spin_eV": 1.26, "hole_mass_mₑ": 3.4, "hole_masses_by_direction_mₑ": {"in the ab plane": 2.6, "along c": 8.4}, "hole_density_of_states_mass_mₑ": 5.1, "effective_density_of_valence_states_at_300_K_per_cm3": 2.9e+20, "valence_top_at": "zone-boundary point k = (0.5, 0, 0.5)", "distance_to_the_next_valence_band_of_its_spin_eV": 0.0, "distance_to_the_valence_top_of_the_other_spin_eV": 0.23}, "ground_state": {"method": "r²SCAN+U+rVV10", "program": "dft", "energy_above_hull_meV_per_atom": 18, "magnetic_order": "ferromagnetic", "kind_of_order_is_decided_in_this_method": false}, "notes_on_the_results": {"notes": ["The gap of these bands, 1.20 eV, is well under HSE06's, 2.36, but HSE06 can overstate the gaps of such compounds, so either may be the nearer.", "The remaining notes are on the crystal's structure and ground state.", "The magnetic order is undecided, since the lowest states are too close to rank with confidence. The spins lie 7.3 Å or more apart and hardly couple, so they would be paramagnetic at all but the lowest temperatures.", "The gap depends on the order: in r²SCAN+U+rVV10 and on the same k-points, another state, with opposed spins and no net moment, has a gap that is 0.15 eV wider."], "on_the_method": {"known_error": "We have no test on magnets or on bands as narrow as its electrons' and holes', whose masses depend strongly on the functional and the U, and whose real carriers often hop as small polarons."}}, "run_times": {"this_property": ["r²SCAN+U+rVV10 single point with band energies, 5 runs (10 atoms, 162 k-points, spin-polarised): from 21 s (bands at 40 k-points) to 54 s (bands at 320 k-points) on 16 vCPUs (Intel Xeon), summing to 3.3 min.", "BoltzTraP2, band interpolation and Boltzmann transport (10 atoms, 7 bands, 561 irreducible k-points): 5 s on 4 vCPUs (AMD EPYC).", "Together these used 53 vCPU-minutes."]}}